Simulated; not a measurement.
{"formula": "RuP4", "space_group": "P-1", "property": "an insulator's quasiparticle gap, with spin–orbit coupling", "method": {"name": "G₀W₀ with spin–orbit coupling, starting from the crystal as relaxed in r²SCAN", "program": "dft", "run_in": "G₀W₀ with spin–orbit coupling", "as_run": ["G₀W₀ from r²SCAN, by the DFT code, on the structure that r²SCAN relaxed in the DFT code, with the screening's full dependence on frequency and without phonons. Each band edge is then moved as spin–orbit coupling moves it in r²SCAN."], "by_quantity": ["band gap, least direct gap: G₀W₀ from r²SCAN, plus r²SCAN's shift by spin–orbit coupling"], "in_general": "One step of many-body perturbation theory corrects the band edges, usually r²SCAN's. With elements beyond Ni, each then moves as spin–orbit coupling moves it in r²SCAN. Excitons and phonons are left out. On 23 heavy-atom crystals it missed measured gaps by 0.2 eV on average and 0.9 at worst, mostly too wide. Beyond those, CsF's was 0.8 too narrow. Copper's filled d levels make gaps about 1 eV too narrow, probably partly because our basis is incomplete. The DFT code calculates the quasiparticle levels, and r²SCAN's with and without the coupling. Our own scripts extrapolate the first in plane waves and k-points, interpolate them onto the crystal's denser bands, and add the coupling's effect.", "caveats": ["No parameter was fitted to measurement, but r²SCAN is G₀W₀'s usual start here because it came nearest to measured gaps in tests, which may have included this crystal."]}, "notes": ["G₀W₀ from r²SCAN, by the DFT code, on the structure that r²SCAN relaxed in the DFT code, with the screening's full dependence on frequency and without phonons. Each band edge is then moved as spin–orbit coupling moves it in r²SCAN."], "caution": "Some of these results are doubtful; see the notes after them.", "values": {"band_gap_by_G₀W₀_plus_r²SCAN's_shift_by_spin–orbit_coupling_in_eV": 1.63, "least_direct_gap_by_G₀W₀_plus_r²SCAN's_shift_by_spin–orbit_coupling_in_eV": 1.81, "excess_of_the_least_direct_gap_over_the_band_gap_by_G₀W₀_plus_r²SCAN's_shift_by_spin–orbit_coupling_in_eV": 0.18}, "structure": {"cell": {"a": 4.732, "b": 7.17, "c": 7.548, "alpha": 111.1, "beta": 90.37, "gamma": 100.52}, "sites": [["Ru", "1a", 0, 0, 0], ["Ru", "2i", 0.0587, 0.6265, 0.3291], ["P", "2i", 0.1787, 0.1616, 0.7849], ["P", "2i", 0.2059, 0.7042, 0.8759], ["P", "2i", 0.273, 0.4272, 0.4508], ["P", "2i", 0.3409, 0.914, 0.5625], ["P", "2i", 0.3912, 0.1691, 0.2316], ["P", "2i", 0.4016, 0.6317, 0.0993]], "relaxed_in": "r²SCAN", "starting_structure": "a measured one from the Crystallography Open Database"}, "notes_on_the_results": {"notes": ["Band gap in G₀W₀, with spin–orbit coupling: 1.63 eV, indirect, from a point near k = (−0.23, 0.37, 0.23) to a point near k = (−0.18, 0.06, 0.36). At their nearest, the two edges' k-points lie 0.28 Å⁻¹ apart. The least direct gap is 1.81 eV, at a point near k = (−0.22, 0.29, 0.22). Here k is in the reciprocal axes of the conventional cell. Without the coupling the band gap is 1.63 eV. The steps and the error that follow are of that gap.", "In r²SCAN, G₀W₀'s two edge states lie 1.31 eV apart. With bare exact exchange in place of r²SCAN's exchange and correlation they would lie 7.1 eV apart, so screening takes back 5.5 eV. The quasiparticles' weights Z are 0.77 at the top and 0.77 at the bottom.", "Convergence: 32 k-points, with the screening and the empty bands cut off at 100 eV, give an unconverged 1.62 eV. Extrapolating the mesh, from 12 and 32 points, changes that by 0.00 eV. Extrapolating the basis, by runs with harder PAW files and cutoffs of up to 260 eV on a coarser mesh, and by a remainder that is fitted to higher cutoffs in small cells, changes it by +0.01 eV. An edge lies between the mesh's points, where the correction is interpolated. The numerical error is about ±0.07 eV, mostly from the basis."], "on_the_method": {"caveats": ["An edge lies between the mesh's points, where the correction is interpolated. The numerical error is about ±0.07 eV, mostly from the basis."], "uncertainty_of_the_calculation": {"band gap": "0.07 eV"}}}, "run_times": {"this_calculation": ["G₀W₀@r²SCAN quasiparticle energies with their ground state, 4 runs (15 atoms): from 11 s (2 k-points, 586 bands, 100 eV screening cutoff) to 26 s (12 k-points, 586 bands, 100 eV screening cutoff) on 4 vCPUs (AMD EPYC), summing to 78 s.", "G₀W₀@r²SCAN quasiparticle energies with their ground state, 2 runs (15 atoms): 21 s (2 k-points, 2,283 bands, 260 eV screening cutoff) and 38 s (32 k-points, 586 bands, 100 eV screening cutoff) on 16 vCPUs.", "r²SCAN single point with band energies, 2 runs (15 atoms, 45 k-points): 7 s (bands at 16 k-points) and 7 s (bands at 5 k-points) on 4 vCPUs (AMD EPYC).", "r²SCAN+SOC single point with band energies (15 atoms, 45 k-points, with a search for the band edges over many further k-points): 65 s on 16 vCPUs (AMD EPYC).", "Together these used 39 vCPU-minutes."]}}